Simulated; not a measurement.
{"formula": "Ba2MgB6O12", "space_group": "R-3", "property": "band gap under pressure", "method": {"name": "r²SCAN, from cells of slightly less and more volume with the shape and atoms relaxed, at 0 K", "program": "dft", "known_error": "In our tests of r²SCAN on nine mostly stiff crystals without moments, the gap's dE/d ln V was on average 1.0 eV from the measured one and its dE/dP 7 meV per GPa, though a soft crystal's error per GPa can be many times that."}, "notes": ["The remaining notes are on the crystal's structure and ground state.", "The gap in r²SCAN is typically 20 to 30% too narrow, by our tests."], "caution": "Some of these results are doubtful; see the notes after them.", "values": {"gap_slope_with_pressure_meV_per_GPa": 98.5, "gap_slope_with_log_volume_eV": -6.12, "least_direct_gap_slope_with_log_volume_eV": null, "hydrostatic_bulk_modulus_GPa": 62.1}, "structure": {"cell": {"a": 7.079, "c": 16.611}, "sites": [["Ba", "6c", 0, 0, 0.2114], ["Mg", "3a", 0, 0, 0], ["B", "18f", 0.0564, 0.2245, 0.5884], ["O", "18f", 0.005, 0.7674, 0.0794], ["O", "18f", 0.0534, 0.2153, 0.4115]], "relaxed_in": "r²SCAN", "starting_structure": "a measured one from the Crystallography Open Database"}, "ground_state": {"method": "r²SCAN", "program": "dft", "energy_above_hull_meV_per_atom": 0, "band_gap_eV": 6.1, "magnetic_order": "none"}, "notes_on_the_results": {"notes": ["With 2% less and more volume (steps of 0.02 in ln V), and the shape and atoms relaxed, the pressure changes by +1.31 and −1.17 GPa, which is a bulk modulus of 62.1 GPa. Each 1% of volume changes a by 0.18% and c by 0.64%.", "The r²SCAN gap changes by +125 meV when squeezed and by −120 meV when stretched, so dE/d ln V is −6.12 eV and dE/dP is 98.5 meV per GPa.", "The least direct gap changes by +113 meV when squeezed and by −150 meV when stretched. Those make no single slope. The squeezed side alone gives a dE/d ln V of −5.66 eV and the stretched side −7.50, and neither counts as a result."]}, "run_times": {"this_property": ["r²SCAN relaxation in a fixed cell, 5 runs (21 atoms, 162 k-points): from 9 s (1 step) to 46 s (6 steps) on 16 vCPUs, summing to 2.4 min.", "r²SCAN single point with band energies, 3 runs (21 atoms, 50 k-points, bands at 30 k-points): 17 to 18 s each on 4 vCPUs (Intel Xeon), summing to 52 s.", "Together these used 41 vCPU-minutes."]}}